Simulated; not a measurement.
{"formula": "Sr3Ta2O7", "space_group": "I4/mmm", "property": "electric field gradients and quadrupole couplings", "method": {"name": "r²SCAN", "program": "dft", "known_error": "In our tests on 74 crystals, 83 quadrupole couplings of various elements lay typically 10% from the measured ones, and within 25% four times in five, though small ones can be far off."}, "notes": ["Spin–orbit coupling is left out, which can move the gradients at and beside Ta. In our tests it moved some heavy elements' by next to nothing, and Bi's in Bi₂Se₃ by over half."], "caution": "Some of these results are doubtful; see the notes after them.", "structure": {"cell": {"a": 4.017, "c": 20.736}, "sites": [["Sr", "2a", 0, 0, 0], ["Sr", "4e", 0, 0, 0.1864], ["Ta", "4e", 0, 0, 0.4025], ["O", "2b", 0, 0, 0.5], ["O", "4e", 0, 0, 0.303], ["O", "8g", 0, 0.5, 0.0969]], "relaxed_in": "r²SCAN", "starting_structure": "a calculated one from the Alexandria database"}, "values": {"sites": null}, "ground_state": {"method": "r²SCAN", "program": "dft", "energy_above_hull_meV_per_atom": 78, "magnetic_order": "none"}, "notes_on_the_results": {"notes": ["The gradients are for atoms at rest. Vzz is the tensor's principal value of largest size, in 10²¹ V/m², and η its asymmetry. C_Q is the size of eQVzz/h, for ¹⁷O, which has spin 5/2 and Q = −25.6 mb (Stone, IAEA, INDC(NDS)-0833, 2021). A site's number counts its element's sites in the structure's order. None is given as a value, since a gradient at O didn't settle.", "At O1, Vzz = −0.135 along c (towards a neighbouring Ta) and η = 0, so ¹⁷O has C_Q = 0.083 MHz and its highest NQR line at 0.025 MHz. A coarser mesh of k-points changes it by 17%.", "At O2, Vzz = −0.82 along c (towards a neighbouring Ta) and η = 0, so ¹⁷O has C_Q = 0.508 MHz and its highest NQR line at 0.152 MHz.", "The gradient at O3 didn't settle, since its Vzz of about −0.17 changes by 0.08 on a coarser mesh of k-points.", "By Löwdin's projections, O1's p orbital along the axis of Vzz holds 1.64 electrons, and the two across it 1.67 each on average; O2's p orbital along the axis of Vzz holds 1.66 electrons, and the two across it 1.67 each on average. These counts move charge from anions to cations, so they compare only between sites with like neighbours, and to about 0.03 electron. In our tests an imbalance of under 0.2 electron followed the gradient poorly.", "Vzz at other sites: Sr1 +0.51, Sr2 −6.22, Ta +3.41. Vzz at Ta is unsure, since it changes much with the k-points.", "At another element's site that isn't called unsure, a coarser mesh of k-points may change the gradient by up to a quarter, or by 0.04 × 10²¹ V/m² where it is small."]}, "run_times": {"this_property": ["r²SCAN single point with electric field gradients (12 atoms, 1,152 k-points): 10 s on 16 vCPUs (AMD EPYC).", "r²SCAN single point with electric field gradients (12 atoms, 576 k-points): 12 s on 4 vCPUs (AMD EPYC).", "r²SCAN single point (12 atoms, 576 k-points): 19 s on 4 vCPUs (AMD EPYC).", "Together these used 4.7 vCPU-minutes."]}}